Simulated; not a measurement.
{"formula": "RbBe2(BO3)F2", "space_group": "R-3c", "property": "pair of antisites", "of": {"defect": "B and Be on each other's sites", "charge": 0}, "method": {"name": "r²SCAN supercell, relaxed in a fixed cell", "program": "dft", "known_error": "It wasn't checked against measurement; in our tests larger cells changed it by up to 0.52 eV, and may change it by more where the two atoms aren't neighbours or leave their sites."}, "notes": ["Two nearby atoms of unlike elements, from among B, Be and Rb, were exchanged in a supercell of 126 atoms that repeats every 11.8 Å, and all atoms were relaxed in the fixed cell.", "Only the neutral defect was calculated, though in a crystal with a gap a charged one may cost less.", "The remaining notes are on the crystal's structure and ground state.", "The gap in r²SCAN is typically 20 to 30% too narrow, by our tests."], "structure": {"cell": {"a": 4.442, "c": 39.535}, "sites": [["Rb", "6b", 0, 0, 0], ["Be", "12c", 0, 0, 0.0976], ["B", "6a", 0, 0, 0.25], ["O", "18e", 0.3087, 0, 0.25], ["F", "12c", 0, 0, 0.1362]], "relaxed_in": "r²SCAN", "starting_structure": "a calculated one from the Open Quantum Materials Database"}, "values": {"energy_to_exchange_two_nearby_atoms_eV": 1.56}, "ground_state": {"method": "r²SCAN", "program": "dft", "energy_above_hull_meV_per_atom": 0, "magnetic_order": "none"}, "notes_on_the_results": {"notes": ["The cheapest pair is B–Be (2.63 Å), whose exchange takes 1.56 eV.", "The mean distance to the atoms that were nearest to each site goes from 1.37 to 1.51 Å with Be on B's site (3 O) and from 1.61 to 1.47 Å with B on Be's site (3 O and 1 F).", "The crystal's gap in r²SCAN is 6.74 eV, and the swap leaves 4.0 electrons in it, about 0.6 eV above the valence band.", "A learned potential (PET-OMat) gave DFT its first guesses, and found no other low minimum by pushing the atoms around this pair, leaving aside any in which it goes back. Also relaxed: Be–Rb (3.86 Å), 4.15 eV higher; B–Rb (4.17 Å), 6.26 eV higher; B–Rb (6.10 Å), 8.59 eV higher. A further pair was relaxed only with that potential, which can't rule out Be–Rb (3.75 Å)."]}, "run_times": {"this_property": ["The learned potential PET-OMat, relaxations of a supercell with an antisite pair, 2 runs (126 atoms): 2.5 min (4 defect positions) and 3.6 min (1 defect position) on 16 vCPUs.", "r²SCAN relaxation in a fixed cell, 6 runs (126 atoms, 4 k-points): from 28 s (5 steps) to 2.5 min (32 steps) on 16 vCPUs (AMD EPYC), summing to 7.8 min.", "r²SCAN single point, 10 runs (126 atoms): from 30 s (4 k-points, spin-polarised) to 49 s (12 k-points) on 16 vCPUs, summing to 6.0 min.", "r²SCAN single point, 2 runs (18 atoms): 12 s (28 k-points) and 27 s (84 k-points) on 4 vCPUs (Intel Xeon).", "Together these used 5.4 vCPU-hours.", "Its runs, timed or not, include those on the perfect crystal."]}}